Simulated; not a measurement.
{"formula": "Ag2PdF5", "space_group": "Immm", "property": "electronic permittivity and Born charges", "method": {"name": "HSE06 perturbation theory, with the ions held, on the structure from r²SCAN, in its magnetic order and averaged over that order's domains", "program": "dft", "known_error": "In our tests of HSE06 on 15 magnetic insulators, beside four in which it gave no value or didn't finish, the electronic permittivity was typically 6% from the measured one, and no crystal's mean error was much over 10%, except in two compounds of Eu, whose values were 20 and 51% too high, but no tested crystal had a moment on a 4d or 5d metal."}, "notes": ["The indices and the reflectance, at normal incidence, hold well below the gap and above the vibrations, and the polarisability is by Clausius and Mossotti's relation. A single permittivity is a mean over directions, and the single index and the reflectance follow from the mean electronic permittivity. The principal indices are listed lowest first, and the birefringence is their spread.", "Tensors have x along a and y in the plane of a and b, and a Born tensor is that of the atom at its site's listed position, with a row for each direction of the field. An element's sites are numbered in the structure's order.", "The structure's stability wasn't tested in HSE06.", "The remaining notes are on the crystal's structure and ground state.", "r²SCAN can choose the wrong magnetic order, or give one to a crystal that really has none."], "caution": "Some of these results are doubtful; see the notes after them.", "values": {"electronic_permittivity": 3.71, "refractive_index": 1.93, "principal_refractive_indices": [1.77, 1.78, 2.196], "birefringence": 0.426, "reflectance_below_the_gap": 0.1, "electronic_polarisability_Å3_per_formula_unit": 12.8, "electronic_permittivity_tensor": [[4.82, 0, 0], [0, 3.13, 0], [0, 0, 3.17]], "born_charges_e": [{"site": "Ag", "mean": 1.44, "tensor": [[1.52, 0, 0], [0, 1.48, 0], [0, 0, 1.32]]}, {"site": "Pd", "mean": 2.96, "tensor": [[3.1, 0, 0], [0, 2.95, 0], [0, 0, 2.82]]}, {"site": "F1", "mean": -1.38, "tensor": [[-2.76, 0, 0], [0, -0.86, 0], [0, 0, -0.51]]}, {"site": "F2", "mean": -1.12, "tensor": [[-0.85, 0, 0], [0, -1.26, -0.54], [0, -0.35, -1.24]]}]}, "structure": {"cell": {"a": 4.191, "b": 5.411, "c": 9.954}, "sites": [["Ag", "4i", 0, 0, 0.3549], ["Pd", "2a", 0, 0, 0], ["F", "2b", 0, 0.5, 0.5], ["F", "8l", 0, 0.2535, 0.1412]], "relaxed_in": "r²SCAN", "starting_structure": "a calculated one from the Alexandria database"}, "ground_state": {"method": "r²SCAN", "program": "dft", "energy_above_hull_meV_per_atom": 7, "magnetic_order": "antiferromagnetic"}, "notes_on_the_results": {"notes": ["Where the gap without exact exchange is narrow or closed, as it is here, HSE06's electronic permittivity can be far off.", "The remaining notes are on the crystal's structure and ground state.", "The crystal's relaxation began in space group C2/m with 8 atoms in the primitive cell, and ended within 0.03 Å of the higher symmetry of space group Immm.", "The crystal lies 7 meV per atom above another structure of this formula, one from Alexandria in space group C2/c.", "Without a U, the gap in r²SCAN of a compound with moments on an open d shell can be several times too narrow."]}, "run_times": {"this_property": ["HSE06 single point (16 atoms, 48 k-points, spin-polarised): 86 s on 16 vCPUs (Intel Xeon).", "HSE06 DFPT permittivity and Born charges with their ground state (16 atoms, 48 k-points, further k-points of its own for the field's response, spin-polarised): 2.1 h on 32 vCPUs (Intel Xeon).", "Together these used 66 vCPU-hours."]}}